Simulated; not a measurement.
{"formula": "NiVO4", "space_group": "C2/m", "property": "phonon spectrum", "method": {"name": "harmonic phonons by finite displacements in r²SCAN+U", "program": "The DFT code for the forces and phonopy 4.13 for the interpolation, with our own scripts for the force constants and sums", "known_error": "In our tests on crystals that r²SCAN makes magnetic metals, the highest optical frequency at Γ, without any longitudinal shift, was typically 4% from the measured one and at worst 19% (12 crystals), but it gave a stable ferromagnet (hcp Co) a large imaginary mode in two programs."}, "notes": ["The force constants are from frozen waves at 14 distinct wavevectors, on a superlattice that is at least 13 Å across.", "The k-mesh stands for a supercell 44 Å across, and not the 48 or more that we aim at in a metal, to keep within our limits on one calculation's memory and time.", "The electrons are smeared by 0.15 eV, which weakens any anomaly that comes from the Fermi surface.", "The sums over the modes are given whether or not the crystal survives to each temperature, and leave out anharmonicity, thermal expansion, the electrons' part and the spins' part.", "The k-points can move a metal's low modes far: in our tests a denser mesh raised one by half in one metal, and made a large imaginary one real in another.", "The spectrum is that of this magnetic state, and weak moments that the real metal lacks could hide an instability.", "An instability that the Fermi surface causes between the calculated wavevectors could be missed, as could a weak one to a uniform strain.", "The Debye temperature is that of a Debye spectrum with the same mean frequency, and can lie far from the usual one, which rests on the sound waves.", "The dispersion's lines are in the reciprocal axes of the conventional cell, and run from Γ up to the wave that doubles the primitive cell. A point with * is interpolated, which is least sure for the lowest branches, and can make a real mode imaginary.", "Wavevectors q are in the reciprocal axes of the conventional cell.", "The remaining notes are on the crystal's structure and ground state.", "r²SCAN+U can choose the wrong magnetic order, or give one to a crystal that really has none."], "caution": "Some of these results are doubtful; see the notes after them.", "structure": {"cell": {"a": 11.467, "b": 3.68, "c": 6.596, "beta": 106.65}, "sites": [["Ni", "4i", 0.2058, 0, 0.3141], ["V", "4i", 0.1039, 0, 0.7407], ["O", "4i", 0.0503, 0, 0.3488], ["O", "4i", 0.1393, 0, 0.9963], ["O", "4i", 0.2596, 0, 0.6488], ["O", "4i", 0.3675, 0, 0.3072]], "relaxed_in": "r²SCAN+U (U = 2.4 eV on Ni and 1 eV on V)", "starting_structure": "a calculated one from the Alexandria database"}, "values": {"has_imaginary_modes": false, "highest_frequency_cm-1": 974, "optical_frequencies_at_gamma_cm-1": [132, 152, 165, 180, 200, 206, 215, 238, 240, 264, 274, 306, 309, 323, 326, 340, 377, 387, 424, 429, 446, 469, 480, 531, 540, 541, 554, 672, 706, 793, 839, 960, 974], "frequencies_at_zone_boundary_cm-1": {"q = (0, 0, 1/2)": [66, 74, 112, 116, 127, 128, 163, 190, 195, 222, 229, 249, 261, 279, 295, 314, 322, 325, 358, 367, 402, 414, 436, 460, 471, 491, 535, 537, 542, 550, 673, 706, 822, 834, 953, 961], "q = (1, 0, 0)": [84, 90, 127, 128, 160, 190, 191, 200, 228, 229, 230, 256, 271, 274, 283, 296, 302, 310, 323, 342, 344, 381, 436, 456, 481, 495, 529, 542, 545, 567, 673, 708, 812, 825, 962, 966], "q = (1, 0, 1/2)": [95, 104, 110, 115, 120, 153, 184, 220, 225, 233, 235, 260, 265, 280, 285, 302, 307, 308, 320, 337, 373, 390, 429, 448, 483, 493, 533, 539, 548, 561, 673, 707, 815, 841, 945, 969], "q = (1/2, 1/2, 1/2)": [111, 122, 140, 152, 168, 170, 187, 225, 234, 239, 261, 262, 294, 320, 322, 341, 349, 351, 363, 374, 389, 402, 404, 426, 439, 443, 533, 539, 620, 622, 665, 683, 828, 829, 949, 956], "q = (1/2, 1/2, 0)": [124, 133, 149, 163, 177, 192, 194, 197, 225, 251, 260, 262, 288, 291, 316, 334, 346, 351, 372, 387, 394, 401, 406, 422, 434, 437, 533, 539, 618, 624, 663, 682, 807, 837, 956, 961]}, "dispersion_cm-1": {"(ζ, 0, 0)": {"ζ = 0": [0, 0, 0, 132, 152, 165, 180, 200, 206, 215, 238, 240, 264, 275, 306, 309, 323, 326, 339, 377, 387, 424, 429, 446, 469, 480, 531, 540, 541, 554, 672, 707, 793, 839, 960, 974], "ζ = 1/2": [52, 54, 107, 133, 159, 163, 189, 197, 208, 222, 227, 246, 268, 275, 303, 304, 316, 324, 340, 352, 371, 397, 420, 457, 474, 489, 530, 541, 549, 558, 673, 707, 802, 833, 960, 970], "ζ = 1": [84, 90, 127, 128, 160, 190, 191, 200, 228, 229, 230, 256, 271, 274, 283, 296, 302, 310, 323, 342, 344, 381, 436, 456, 481, 495, 529, 542, 545, 567, 673, 708, 812, 825, 962, 966]}, "(0, ζ, 0)": {"ζ = 0": [0, 0, 0, 132, 152, 165, 180, 200, 206, 215, 238, 240, 264, 275, 306, 309, 323, 326, 339, 377, 387, 424, 429, 446, 469, 480, 531, 540, 541, 554, 672, 707, 793, 839, 960, 974], "ζ = 1/2": [130, 136, 149, 179, 179, 181, 187, 192, 226, 237, 253, 258, 291, 293, 332, 337, 351, 358, 373, 390, 393, 396, 401, 417, 434, 436, 527, 545, 619, 623, 664, 683, 806, 837, 956, 961], "ζ = 1": [84, 90, 127, 128, 160, 190, 191, 200, 228, 229, 230, 256, 271, 274, 283, 296, 302, 310, 323, 342, 344, 381, 436, 456, 481, 495, 529, 542, 545, 567, 673, 708, 812, 825, 962, 966]}, "(0, 0, ζ)": {"ζ = 0": [0, 0, 0, 132, 152, 165, 180, 200, 206, 215, 238, 240, 264, 275, 306, 309, 323, 326, 339, 377, 387, 424, 429, 446, 469, 480, 531, 540, 541, 554, 672, 707, 793, 839, 960, 974], "ζ = 1/4*": [42, 45, 65, 124, 142, 152, 178, 199, 202, 216, 224, 255, 255, 278, 301, 312, 324, 325, 345, 377, 392, 418, 433, 454, 469, 486, 533, 539, 541, 553, 673, 706, 806, 838, 953, 971], "ζ = 1/2": [66, 74, 112, 116, 127, 128, 163, 190, 195, 222, 229, 249, 261, 279, 295, 314, 322, 325, 358, 367, 402, 414, 436, 460, 471, 491, 535, 537, 542, 550, 673, 706, 822, 834, 953, 961]}}, "density_of_states": {"bin_width_cm-1": 50, "percent_of_modes": [0, 2, 8, 10, 10, 9, 12, 11, 7, 4, 6, 2, 4, 5, 1, 0, 5, 0, 1, 5]}, "mean_frequency_cm-1": 403, "mean_frequency_by_element_cm-1": {"Ni": 288, "V": 360, "O": 442}, "debye_temperature_of_the_mean_frequency_K": 773, "widest_gap_cm-1": 99, "branch_groups": [{"branches": 26, "range_cm-1": [0, 495], "kinetic_energy_percent": {"O": 61, "Ni": 20, "V": 19}}, {"branches": 4, "range_cm-1": [516, 646], "kinetic_energy_percent": {"O": 79, "Ni": 14}}, {"branches": 2, "range_cm-1": [655, 708], "kinetic_energy_percent": {"O": 91}}, {"branches": 2, "range_cm-1": [793, 846], "kinetic_energy_percent": {"O": 81, "V": 18}}, {"branches": 2, "range_cm-1": [945, 974], "kinetic_energy_percent": {"O": 81, "V": 19}}], "zero_point_energy_meV_per_atom": 74.9, "vibrational_free_energy_meV_per_atom": {"50 K": 75, "100 K": 74, "200 K": 67, "298 K": 53, "600 K": -24, "1000 K": -181}, "vibrational_entropy_J_per_K_mol_atoms": {"50 K": 0.7, "100 K": 3.3, "200 K": 10.4, "298 K": 16.8, "600 K": 31.3, "1000 K": 43.3}, "isochoric_heat_capacity_J_per_K_mol_atoms": {"50 K": 1.8, "100 K": 6.5, "200 K": 14.1, "298 K": 18.1, "600 K": 22.7, "1000 K": 24.1}, "isochoric_specific_heat_at_298_K_J_per_g_K": 0.627, "mean_on_site_force_constant_N_per_m": {"Ni": 355, "V": 558, "O": 237}, "rms_displacement_along_one_axis_at_298_K_Å": {"Ni": 0.063, "V": 0.066, "O": 0.089}, "rms_displacement_along_one_axis_at_0_K_Å": {"Ni": 0.036, "V": 0.037, "O": 0.058}, "rms_displacement_by_axis_at_298_K_Å": {"Ni": {"a": 0.06, "b": 0.056, "c": 0.072}, "V": {"a": 0.058, "b": 0.064, "c": 0.073}, "O": {"a": 0.085, "b": 0.085, "c": 0.096}}}, "ground_state": {"method": "r²SCAN+U", "program": "dft", "energy_above_hull_meV_per_atom": 125, "magnetic_order": "ferromagnetic", "kind_of_order_is_decided_in_this_method": false}, "notes_on_the_results": {"notes": ["The zone's boundary is listed only where a wave doubles the cell. The softest mode there has 33% of its kinetic energy on O, 33% on Ni and 33% on V, and moves the atoms mostly along b.", "It's calculated as a metal, without LO–TO splitting, so if the real crystal has a gap, the top of each band of modes may be too low.", "The forces are those of its calculated ferromagnetic order at 0 K.", "The remaining notes are on the crystal's structure and ground state.", "The magnetic order is undecided, since the lowest states are too close to rank with confidence.", "The crystal comes out as a metal with its U, which suits insulators: a U favours moments, and an order of charges or orbitals that would open a gap can be missed."]}, "run_times": {"this_property": ["r²SCAN+U single point, 213 runs (spin-polarised): from 10 s (12 atoms, 480 k-points) to 9.4 min (48 atoms, 120 k-points) on 16 vCPUs, summing to 12 h.", "phonopy, phonon spectrum and thermal properties from given force constants (12 atoms): 5 s on 4 vCPUs (Intel Xeon).", "phonopy, phonon density of states from given force constants (12 atoms): 2 s on 4 vCPUs (Intel Xeon).", "phonopy, phonon dispersion from given force constants (12 atoms): 1 s on 4 vCPUs (Intel Xeon).", "Together these used 194 vCPU-hours."]}}